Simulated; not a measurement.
{"formula": "Ba3Cu2RuO9", "space_group": "P-3m1", "property": "band gap", "method": {"name": "HSE06, without phonons or spin–orbit coupling", "program": "The DFT code, with its own PAW data", "known_error": "In our tests on 44 magnetic insulators of 3d metals, HSE06 missed the measured gap, mostly an edge of absorption, by 0.7 eV on average, and was usually too wide."}, "notes": ["The remaining notes are on the crystal's structure and ground state.", "Without a U, r²SCAN can turn an insulating oxide or halide with moments into a metal.", "r²SCAN can give a metal moments that are too large, or that the real one lacks, and can choose the wrong order."], "caution": "Some of these results are doubtful; see the notes after them.", "structure": {"cell": {"a": 5.627, "c": 6.963}, "sites": [["Ba", "1a", 0, 0, 0], ["Ba", "2d", "1/3", "2/3", 0.3267], ["Cu", "2d", "1/3", "2/3", 0.847], ["Ru", "1b", 0, 0, 0.5], ["O", "3e", 0.5, 0, 0], ["O", "6i", 0.1617, 0.8383, 0.6576]], "relaxed_in": "r²SCAN", "starting_structure": "a calculated one from the Alexandria database"}, "values": {"band_gap_eV": 0.64, "gap_type": null, "least_direct_gap_eV": null}, "ground_state": {"method": "r²SCAN", "program": "dft", "energy_above_hull_meV_per_atom": 77, "band_gap_eV": 0.0, "magnetic_order": "ferrimagnetic", "kind_of_order_is_decided_in_this_method": false}, "notes_on_the_results": {"notes": ["By itself the majority spin has a gap of 0.64 eV, and the minority spin one of 0.93.", "The band edges were sought over the whole zone, but the least direct gap wasn't.", "HSE06's state is the lowest that the DFT code found in a search among other orbitals, spin states and valences, in the ground state's cell and magnetic order.", "It lies 14 meV per atom below the state that HSE06 reaches without a search, which has no gap.", "Its electrons have less symmetry than the structure, which wasn't relaxed in that state.", "A distortion would probably widen the gap.", "The search can miss a lower state, and doesn't try orders of the charges or orbitals that need a larger cell.", "The gap is from a k-mesh of 100 points, and changes by under 1% on one of 294.", "HSE06 can hold up moments and open a false gap in a compound of a 4d or 5d metal that is really a metal, as many ruthenates and molybdates are.", "The structure was relaxed as a metal's, since r²SCAN leaves it no gap.", "The remaining notes are on the crystal's structure and ground state.", "The magnetic order is undecided, since the lowest states are too close to rank with confidence.", "In its magnetic order, a distortion shifts atoms by up to 0.02 Å, which is averaged out in the structure that is given.", "The ground state leaves out spin–orbit coupling, which is strong on Ru, and can change or remove the moments, and with them the order and any gap."]}, "run_times": {"this_property": ["HSE06 single point (15 atoms, 100 k-points, spin-polarised): 60 s on 16 vCPUs (Intel Xeon).", "HSE06 search for a lower state of the electrons (15 atoms, 100 k-points, spin-polarised): 22 min on 16 vCPUs (Intel Xeon).", "HSE06 single point with a search for the band edges (15 atoms, 100 k-points, spin-polarised): 66 s on 16 vCPUs (Intel Xeon).", "HSE06 single point with a search for the band edges, on a denser k-mesh (15 atoms, 294 k-points, spin-polarised): 3.5 min on 16 vCPUs (Intel Xeon).", "Together these used 7.5 vCPU-hours."]}}